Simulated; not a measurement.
{"formula": "CaCo3Si4O12", "space_group": "P1", "property": "Bader charges", "method": {"name": "r²SCAN+U (U = 2.3 eV on Co), with Bader's analysis of the density", "program": "our DFT code", "known_error": "In our tests on over 100 crystals, our DFT code's and VASP's mean charges of an element differed by 0.01 e in the median, and by about 0.3 e at most, in perchlorates, where our DFT code's match a calculation with all the electrons."}, "notes": ["Sites are numbered by element in the order of the structure's list, and are given only where an element's atoms differ by 0.05 e or more.", "A Bader charge is not an oxidation state: in a salt it's usually smaller, and in an alloy it also counts how the atoms share the space.", "Our own script averages the atoms' charges, and gives any maximum of the density on a bond between two like atoms of a non-metal or metalloid to those atoms.", "The remaining notes are on the crystal's structure and ground state.", "In our tests on oxides, the gap in r²SCAN with a U missed measured ones by 0.5 eV on average, and was about as often too wide as too narrow.", "r²SCAN+U can choose the wrong magnetic order, or give one to a crystal that really has none.", "With a U, an order of the d orbitals can distort a crystal far more than it really does."], "values": {"mean_charges_e": {"Ca": 1.62, "Co": 1.44, "Si": 3.32, "O": -1.6}, "charges_of_unlike_sites_e": {"O1": -1.57, "O2": -1.54, "O3": -1.69, "O4": -1.69, "O5": -1.54, "O6": -1.58, "O7": -1.58, "O8": -1.54, "O9": -1.69, "O10": -1.69, "O11": -1.55, "O12": -1.57}, "mean_basin_volumes_Å3": {"Ca": 11.2, "Co": 9.7, "Si": 2.8, "O": 14.0}}, "structure": {"cell": {"a": 5.25, "b": 6.622, "c": 6.626, "alpha": 84.98, "beta": 77.43, "gamma": 77.66}, "sites": [["Ca", "1a", 0, 0, 0], ["Co", "1a", 0.0003, 0.3896, 0.613], ["Co", "1a", 0.5005, 0.1999, 0.8007], ["Co", "1a", 0.5005, 0.5564, 0.4469], ["Si", "1a", 0.4908, 0.1022, 0.3194], ["Si", "1a", 0.5091, 0.6815, 0.8997], ["Si", "1a", 0.9992, 0.9152, 0.4958], ["Si", "1a", 0.9997, 0.5038, 0.0862], ["O", "1a", 0.098, 0.3284, 0.9168], ["O", "1a", 0.1155, 0.6793, 0.5638], ["O", "1a", 0.2419, 0.6339, 0.0719], ["O", "1a", 0.2473, 0.9815, 0.3193], ["O", "1a", 0.3978, 0.2694, 0.4991], ["O", "1a", 0.4207, 0.9098, 0.8092], ["O", "1a", 0.5802, 0.1924, 0.0907], ["O", "1a", 0.6023, 0.5031, 0.7309], ["O", "1a", 0.753, 0.6807, 0.0194], ["O", "1a", 0.7572, 0.9293, 0.3664], ["O", "1a", 0.8823, 0.4352, 0.3214], ["O", "1a", 0.9028, 0.0836, 0.6718]], "relaxed_in": "r²SCAN+U (U = 2.3 eV on Co)", "starting_structure": "a calculated one from the Materials Project"}, "ground_state": {"method": "r²SCAN+U", "program": "our DFT code", "energy_above_hull_meV_per_atom": 14, "magnetic_order": "antiferromagnetic"}, "notes_on_the_results": {"notes": ["The remaining notes are on the crystal's structure and ground state.", "The crystal's structure is within 0.1 Å of space group C2.", "The crystal's relaxation began in space group C2 with 20 atoms in the primitive cell, and didn't keep that symmetry."]}, "run_times": {"this_property": ["Our DFT code, r²SCAN+U single point with Bader charges (40 atoms, 96 k-points, spin-polarised): 2.7 min on 16 vCPUs (AMD EPYC)."]}}